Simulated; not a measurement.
{"formula": "Ti2RhGe2", "space_group": "C2/m", "property": "orbital make-up of the electronic states", "method": {"name": "r²SCAN, with Löwdin's projections of the states", "program": "our DFT code", "known_error": "In our tests on 61 crystals, our DFT code and VASP agreed within 0.05 eV on a centre and 1 point on a share nine times in ten, but another choice of orbitals often changes a share by 10 to 60% of itself, and typically moves a centre by 0.1 eV, or by 0.3 for an early metal's d and 0.7 for a metal's p."}, "notes": ["Our DFT code projects the states on free atoms' orbitals, made orthogonal by Löwdin's method, and our own script averages over energy, so counts and shares are approximate.", "A shell's centre is the mean energy of the middle 80% of its filled states, over all its element's atoms, and its marks are the means around their 10% and 90% points. Its count includes its share of the bonds, so a formally empty shell has one too.", "Energies are from the Fermi level, and states are counted down to −12 eV, or −17 for Ti 3d, Ge 4s and Ge 4p. A shell may have gaps between its marks, so its centre is a mean and needn't be a level. Weight in a distant band can pull a mark far out, and the centre too.", "Densities of states are of both spins, and are converged to about 5%, except beside narrow peaks and in dips. Those at the Fermi level are averaged over about 0.1 eV, so beside a steep edge they take in its tail.", "The rest of the states lies in shells that aren't named, such as most elements' outer s, or in no orbital, as between the atoms. Most metals' empty p shells aren't projected on, so their neighbours' counts and shares take in part of that weight."], "structure": {"cell": {"a": 9.88, "b": 3.928, "c": 9.137, "beta": 117.36}, "sites": [["Ti", "4i", 0.0009, 0, 0.3266], ["Ti", "4i", 0.177, 0, 0.0983], ["Rh", "4i", 0.2865, 0, 0.6362], ["Ge", "4i", 0.3629, 0, 0.4143], ["Ge", "4i", 0.4615, 0, 0.1165]], "relaxed_in": "r²SCAN", "starting_structure": "a calculated one from the Alexandria database"}, "values": {"filled_shells": {"Ti 3d": {"electrons_per_atom": 2.9, "centre_eV": -1.83, "lower_mark_eV": -5.3, "upper_mark_eV": -0.3}, "Rh 4d": {"electrons_per_atom": 8.4, "centre_eV": -3.28, "lower_mark_eV": -5.4, "upper_mark_eV": -1.3}, "Ge 4s": {"electrons_per_atom": 1.3, "centre_eV": -9.56, "lower_mark_eV": -11.6, "upper_mark_eV": -5.0}, "Ge 4p": {"electrons_per_atom": 3.0, "centre_eV": -3.8, "lower_mark_eV": -6.9, "upper_mark_eV": -1.3}}, "states_at_the_fermi_level_per_eV_per_atom": 0.69, "mean_states_per_eV_per_atom_in_ranges_from_the_fermi_level": {"−1.5 to 0 eV": 0.63, "−0.3 to 0 eV": 0.57, "0 to 0.3 eV": 0.69, "0 to 1.5 eV": 0.97}, "shares_at_the_fermi_level_percent": {"Ti 3d": 71, "Rh 4d": 16, "Ge 4p": 9, "Ge 4s": 1, "the rest": 4}, "states_at_the_fermi_level_per_eV_per_atom_of_its_element": {"Ti 3d": 1.22, "Rh 4d": 0.55, "Ge 4s": 0.01, "Ge 4p": 0.15}}, "ground_state": {"method": "r²SCAN", "program": "our DFT code", "energy_above_hull_meV_per_atom": 95, "magnetic_order": "none"}, "notes_on_the_results": {"notes": ["Within 1.5 eV of the Fermi level the density of states, per eV and atom and averaged over about 0.1 eV, is highest (1.53) at the upper end of that range. Within 1.5 eV of the Fermi level it is lowest (0.47) at +0.35 eV."]}, "run_times": {"this_property": ["Our DFT code, r²SCAN single point with density of states (10 atoms, 10×10×10 k-mesh, 19×19×19 k-mesh for the density of states): 3.4 min on 16 vCPUs (Intel Xeon)."]}}